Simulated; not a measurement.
{"formula": "GeSb4Te7", "space_group": "P-3m1", "property": "pair of antisites", "of": {"defect": "Ge and Sb on each other's sites", "charge": 0}, "method": {"name": "r²SCAN+rVV10 supercell, relaxed in a fixed cell", "program": "dft", "known_error": "It wasn't checked against measurement; in seven tests a larger cell changed it by up to 0.34 eV, and may change it by more where the two atoms aren't neighbours or leave their sites."}, "notes": ["Two nearby atoms of unlike elements, from among Ge, Sb and Te, were exchanged in a supercell of 84 atoms that repeats every 11.3 Å, and all atoms were relaxed in the fixed cell.", "Only the neutral defect was calculated, though in a crystal with a gap a charged one may cost less.", "An element's sites are numbered in the order in which the structure lists them.", "The values leave out spin–orbit coupling.", "The remaining notes are on the crystal's structure and ground state.", "Without spin–orbit coupling, a narrow gap in r²SCAN+rVV10 of a compound of Sb, Te, Hg or Tl can be too wide as well as too narrow.", "With spin–orbit coupling a gap in r²SCAN+rVV10 is usually too narrow, so it needn't be nearer the real one than the gap without."], "structure": {"cell": {"a": 4.27, "c": 24.055}, "sites": [["Ge", "1a", 0, 0, 0], ["Sb", "2d", "1/3", "2/3", 0.1528], ["Sb", "2d", "1/3", "2/3", 0.4176], ["Te", "1b", 0, 0, 0.5], ["Te", "2c", 0, 0, 0.2234], ["Te", "2d", "1/3", "2/3", 0.6533], ["Te", "2d", "1/3", "2/3", 0.9304]], "relaxed_in": "r²SCAN+rVV10", "starting_structure": "a calculated one from the Materials Project"}, "values": {"energy_to_exchange_two_nearby_atoms_eV": 0.07}, "ground_state": {"method": "r²SCAN+rVV10", "program": "dft", "energy_above_hull_meV_per_atom": 2, "magnetic_order": "none"}, "notes_on_the_results": {"notes": ["The cheapest pair is Ge–Sb1 (4.43 Å), whose exchange takes 0.07 eV.", "The mean distance to the atoms that were nearest to each site goes from 2.98 to 3.05 Å with Sb on Ge's site (6 Te) and from 3.09 to 3.03 Å with Ge on Sb1's site (6 Te, which end at 2.86 to 3.21 Å).", "The crystal's gap in r²SCAN+rVV10 is 0.31 eV, and the swap leaves no level deep in it, and no free electrons or holes.", "A learned potential (PET-OMat) gave DFT its first guesses, and found no other low minimum by pushing the atoms around this pair, leaving aside any in which it goes back. Also relaxed: Sb1–Te2 (2.99 Å), 0.88 eV higher; Sb2–Te3 (3.00 Å), 0.92 eV higher. Further pairs were relaxed only with that potential, which puts Sb2–Te2 (5.28 Å), Sb1–Te3 (5.28 Å), Sb1–Te4 (3.18 Å) and 3 more higher, though it can misrank them."]}, "run_times": {"this_property": ["The learned potential PET-OMat, relaxations of a supercell with an antisite pair (84 atoms, 9 defect positions): 34 s on 16 vCPUs (Intel Xeon).", "r²SCAN+rVV10 relaxation in a fixed cell, 4 runs (84 atoms, 4 k-points): from 64 s (5 steps) to 2.1 min (10 steps) on 16 vCPUs (AMD EPYC), summing to 5.9 min.", "r²SCAN+rVV10 single point, 9 runs: from 24 s (12 atoms, 168 k-points) to 3.7 min (84 atoms, 24 k-points) on 16 vCPUs (AMD EPYC), summing to 17 min.", "r²SCAN+rVV10 single point (12 atoms, 28 k-points): 11 s on 4 vCPUs (AMD EPYC).", "Together these used 6.2 vCPU-hours.", "Its runs, timed or not, include those on the perfect crystal."]}}